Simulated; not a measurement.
{"formula": "PdAg6Zn10", "space_group": "P-31m", "property": "plasma frequency and Fermi velocity", "method": {"name": "r²SCAN", "program": "The DFT code and BoltzTraP2 26.3.1", "known_error": "In our tests on 28 metals, its plasma frequencies missed the measured ones by 13% in the median and were mostly too high, most of all in the magnets Fe and FeSn, at 1.7 and 2.6 times the measured."}, "notes": ["BoltzTraP2 interpolated the bands from 4631 irreducible k-points. The sums over the Fermi surface are at 300 K, without spin–orbit coupling. The plasma frequency is Drude's, unscreened. All electrons are taken to have one mean free path λ, which isn't calculated. Correlations that make electrons heavier are left out."], "structure": {"cell": {"a": 7.624, "c": 5.269}, "sites": [["Pd", "1a", 0, 0, 0], ["Ag", "6k", 0.3774, 0, 0.2077], ["Zn", "2c", "1/3", "2/3", 0], ["Zn", "2d", "1/3", "2/3", 0.5], ["Zn", "6k", 0.2649, 0, 0.6871]], "relaxed_in": "r²SCAN", "starting_structure": "a calculated one from the Alexandria database"}, "values": {"plasma_frequency_eV": 5.94, "rms_fermi_velocity_1e5_m_per_s": 9.5, "resistivity_times_mean_free_path_1e-16_ohm_m2": 14.1, "lowest_plasma_frequency_eV": 5.36, "highest_plasma_frequency_eV": 6.96, "resistivity_times_mean_free_path_along_best_axis_1e-16_ohm_m2": 10.8, "resistivity_times_mean_free_path_along_worst_axis_1e-16_ohm_m2": 16.6}, "ground_state": {"method": "r²SCAN", "program": "dft", "energy_above_hull_meV_per_atom": 95, "magnetic_order": "none"}, "notes_on_the_results": {"notes": ["The plasma frequency is 5.36 eV in the ab plane and 6.96 along c, with a root mean square of 5.94. On their own k-mesh, these sums have 0.23 states per eV and atom at the Fermi level.", "The resistivity times λ is 16.6 × 10⁻¹⁶ Ω m² in the ab plane and 10.8 along c, with a harmonic mean of 14.1."]}, "run_times": {"this_property": ["r²SCAN single point with band energies, 17 runs (17 atoms, 200 k-points): from 17 s (bands at 108 k-points) to 82 s (bands at 772 k-points) on 16 vCPUs (Intel Xeon), summing to 16 min.", "BoltzTraP2, band interpolation and Boltzmann transport, 5 runs (17 atoms): from 7 s (5 bands, 44 irreducible k-points) to 25 s (7 bands, 1,688 irreducible k-points) on 4 vCPUs (AMD EPYC), summing to 64 s.", "BoltzTraP2, band interpolation and Boltzmann transport (17 atoms, 7 bands, 4,631 irreducible k-points): 1.8 min on 32 vCPUs (Intel Xeon).", "Together these used 5.4 vCPU-hours."]}}